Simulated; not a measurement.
{"formula": "Rb4Au2BrCl", "space_group": "P2/m", "property": "spin–orbit splittings at the band edges", "method": {"name": "r²SCAN with spin–orbit coupling", "program": "dft", "known_error": "In our tests on 11 semiconductors with no atom heavier than tellurium, r²SCAN's split-off energies were typically 5% under the measured ones (in Carrier and Wei, arXiv:cond-mat/0403409), while its gaps are usually too narrow, and its spin splittings have had only one test against measurement (Sakano et al., arXiv:1205.3005)."}, "notes": ["The bands, and so the gap, were made self-consistent with spin–orbit coupling, with no atom moved.", "The crystal has an inversion, which with time reversal keeps every level twofold, so no band's spins are split.", "Coordinates of k are in the reciprocal axes of the conventional cell.", "The remaining notes are on the crystal's structure and ground state.", "In our tests on compounds of Rh, Ir, Pd, Pt or Au with oxygen or a halogen, the gap in r²SCAN+rVV10 was typically 30 to 50% narrower than HSE06's, which may itself be too wide."], "structure": {"cell": {"a": 8.243, "b": 4.756, "c": 8.399, "beta": 109.07}, "sites": [["Rb", "2m", 0.254, 0, 0.7433], ["Rb", "2n", 0.2597, 0.5, 0.261], ["Au", "1a", 0, 0, 0], ["Au", "1e", 0.5, 0.5, 0], ["Br", "1f", 0, 0.5, 0.5], ["Cl", "1g", 0.5, 0, 0.5]], "relaxed_in": "r²SCAN+rVV10", "starting_structure": "a calculated one from the Alexandria database"}, "values": {"r²SCAN_gap_without_the_coupling_eV": 3.11, "r²SCAN_gap_with_the_coupling_eV": 3.06, "valence_top_at": "zone-boundary point k = (0.5, 0.5, 0)", "conduction_bottom_at": "zone-boundary point k = (0, 0, 0.5)", "valence_spin_splitting_meV": 0, "valence_spin_splitting_coefficient_α_eV_Å": 0, "conduction_spin_splitting_meV": 0, "conduction_spin_splitting_coefficient_α_eV_Å": 0}, "ground_state": {"method": "r²SCAN+rVV10", "program": "dft", "energy_above_hull_meV_per_atom": 65, "magnetic_order": "none"}, "notes_on_the_results": {"notes": ["Without the coupling, neither edge is a threefold level that lies clear of the other bands, so no split-off energy is given."]}, "run_times": {"this_property": ["r²SCAN single point, 2 runs (8 atoms): 7 s (32 k-points) and 20 s (120 k-points) on 4 vCPUs (Intel Xeon).", "r²SCAN single point with band energies (8 atoms, 32 k-points, bands at 90 k-points): 10 s on 16 vCPUs (Intel Xeon).", "r²SCAN single point with band energies (8 atoms, 32 k-points, bands at 45 k-points): 14 s on 4 vCPUs (Intel Xeon).", "r²SCAN+SOC single point with band energies (8 atoms, 32 k-points, with a search for the band edges over many further k-points): 5 s on 16 vCPUs (AMD EPYC).", "Together these used 6.7 vCPU-minutes."]}}